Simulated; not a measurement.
{"series": "addition to dangling bonds, as the face changes (reaction: SiCl₂(g) → SiCl₂*; crystal: Si; cover of the other sites: H; site's atoms: Ge and Ge)", "what_changes": "the face", "about": "These values are gathered from the members' own records, and the series may have further members that aren't given here. A pair of members is compared in the methods that have both. The methods disagree on it if two put it in opposite orders, each by more than any stated margin, and it's otherwise too close to tell if one is within that margin. Signs are counted likewise. A percentage is null where the mean size is within the margin. Agreement between methods doesn't show that they're right.", "quantities": [{"quantity": "the reaction energy, in eV", "methods_and_checks": ["Plane-wave PAW DFT on slabs in the DFT code, with no zero-point terms. A learned potential proposed the structures, r²SCAN+rVV10 converged them, and any other method is a single point on those. This sort of step missed our check against measurements. Against the measured activation energy of acetylene's sticking on Si(001), with zero-point terms added and the lowest of our mechanisms, r²SCAN+rVV10 was 0.50 eV too low (311% of its size). On the same structures the error was 0.48 eV (302%) in HSE06-D3(BJ), 0.41 eV (255%) in rev-vdW-DF2, 0.01 eV (6%) in RPBE. An apparent activation energy of sticking is only a rough measure of the saddle's energy from the gas. RPBE has no dispersion term, so can put a state that dispersion binds, as it does a large adsorbed molecule, far too high. The methods' agreement is therefore also counted without it. A value “on a cluster” is a hybrid's on the slab, corrected to the named method on a cluster that is cut from it, and so isn't independent of that hybrid's."], "members": [{"member": "(001)-2×1, at the two atoms of one dimer (bare Ge and bare Ge)", "r²SCAN+rVV10": -2.49, "HSE06-D3(BJ)": -2.5, "rev-vdW-DF2": -1.96, "RPBE": -1.38, "ωB97M-V on a cluster": -2.16}, {"member": "(110), at two bonded surface atoms (bare Ge and bare Ge)", "r²SCAN+rVV10": -1.95, "CCSD(T) on a cluster": -1.87, "HSE06-D3(BJ)": -1.98, "rev-vdW-DF2": -1.43, "RPBE": -0.86, "ωB97M-V on a cluster": -1.65}], "agreement": {"margin": 0.03, "all methods but RPBE and ωB97M-V on a cluster and CCSD(T) on a cluster": {"on_each_member's_sign": {"agree": 2, "disagree": 0}, "on_each_pair's_order": {"agree": 1, "disagree": 0}}, "all methods": {"on_each_member's_sign": {"agree": 2, "disagree": 0}, "on_each_pair's_order": {"agree": 1, "disagree": 0}}, "HSE06-D3(BJ) against r²SCAN+rVV10": {"on_each_member's_sign": {"agree": 2, "disagree": 0}, "on_each_pair's_order": {"agree": 1, "disagree": 0}, "mean_difference": -0.02, "mean_absolute_difference_as_percent_of_the_mean_size": 0.9, "mean_absolute_difference_in_changes_between_members_as_percent_of_their_mean_size": 3.7}, "rev-vdW-DF2 against r²SCAN+rVV10": {"on_each_member's_sign": {"agree": 2, "disagree": 0}, "on_each_pair's_order": {"agree": 1, "disagree": 0}, "mean_difference": 0.525, "mean_absolute_difference_as_percent_of_the_mean_size": 23.6, "mean_absolute_difference_in_changes_between_members_as_percent_of_their_mean_size": 1.9}, "RPBE against r²SCAN+rVV10": {"on_each_member's_sign": {"agree": 2, "disagree": 0}, "on_each_pair's_order": {"agree": 1, "disagree": 0}, "mean_difference": 1.1, "mean_absolute_difference_as_percent_of_the_mean_size": 49.5, "mean_absolute_difference_in_changes_between_members_as_percent_of_their_mean_size": 3.7}, "ωB97M-V on a cluster against r²SCAN+rVV10": {"on_each_member's_sign": {"agree": 2, "disagree": 0}, "on_each_pair's_order": {"agree": 1, "disagree": 0}, "mean_difference": 0.315, "mean_absolute_difference_as_percent_of_the_mean_size": 14.2, "mean_absolute_difference_in_changes_between_members_as_percent_of_their_mean_size": 5.6}}}]}